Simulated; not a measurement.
{"formula": "Y4V2Zn3C3", "space_group": "C2/c", "property": "orbital make-up of the electronic states", "method": {"name": "r²SCAN, with Löwdin's projections of the states", "program": "our DFT code", "known_error": "In our tests on 61 crystals, our DFT code and VASP agreed within 0.05 eV on a centre and 1 point on a share nine times in ten, but another choice of orbitals often changes a share by 10 to 60% of itself, and typically moves a centre by 0.1 eV, or by 0.3 for an early metal's d and 0.7 for a metal's p."}, "notes": ["Our DFT code projects the states on free atoms' orbitals, made orthogonal by Löwdin's method, and our own script averages over energy, so counts and shares are approximate.", "A shell's centre is the mean energy of the middle 80% of its filled states, over all its element's atoms, and its marks are the means around their 10% and 90% points. Its count includes its share of the bonds, so a formally empty shell has one too.", "In our tests against measurement (in arXiv:1505.05245 and arXiv:2007.11150), r²SCAN put the d states of Zn and Cd 1.6 to 3.2 eV too high.", "Energies are from the Fermi level, and states are counted down to −17 eV. A shell may have gaps between its marks, so its centre is a mean and needn't be a level. Weight in a distant band can pull a mark far out, and the centre too.", "Densities of states are of both spins, and are converged to about 5%, except beside narrow peaks and in dips. Those at the Fermi level are averaged over about 0.1 eV, so beside a steep edge they take in its tail.", "The rest of the states lies in shells that aren't named, such as most elements' outer s, or in no orbital, as between the atoms. Most metals' empty p shells aren't projected on, so their neighbours' counts and shares take in part of that weight.", "The d shell of Y is wide enough to take in part of the neighbours' states, so its weight in the filled states and at the Fermi level can be too high."], "values": {"filled_shells": {"Y 4d": {"electrons_per_atom": 2.2, "centre_eV": null, "lower_mark_eV": null, "upper_mark_eV": -0.3}, "V 3d": {"electrons_per_atom": 3.8, "centre_eV": -2.02, "lower_mark_eV": -5.3, "upper_mark_eV": -0.3}, "Zn 3d": {"electrons_per_atom": 9.9, "centre_eV": -7.22, "lower_mark_eV": -7.7, "upper_mark_eV": -6.9}, "C 2p": {"electrons_per_atom": 3.3, "centre_eV": -2.86, "lower_mark_eV": -4.0, "upper_mark_eV": -1.8}}, "states_at_the_fermi_level_per_eV_per_atom": 0.41, "mean_states_per_eV_per_atom_in_ranges_from_the_fermi_level": {"−1.5 to 0 eV": 0.55, "−0.3 to 0 eV": 0.62, "0 to 0.3 eV": 0.46, "0 to 1.5 eV": 0.46}, "shares_at_the_fermi_level_percent": {"Y 4d": 40, "V 3d": 38, "C 2p": 5, "the rest": 16}, "states_at_the_fermi_level_per_eV_per_atom_of_its_element": {"Y 4d": 0.49, "V 3d": 0.95, "Zn 3d": 0.008, "C 2p": 0.084}}, "structure": {"cell": {"a": 10.127, "b": 5.889, "c": 14.219, "beta": 105.54}, "sites": [["Y", "8f", 0.1246, 0.0673, 0.1069], ["Y", "8f", 0.2026, 0.0909, 0.3932], ["V", "8f", 0.0676, 0.4083, 0.9371], ["Zn", "4e", 0, 0.8192, 0.25], ["Zn", "8f", 0.1163, 0.462, 0.243], ["C", "4c", 0.25, 0.25, 0], ["C", "8f", 0.0696, 0.2901, 0.4997]], "relaxed_in": "r²SCAN", "starting_structure": "a calculated one from the Open Quantum Materials Database"}, "ground_state": {"method": "r²SCAN", "program": "our DFT code", "energy_above_hull_meV_per_atom": 92, "magnetic_order": "none"}, "notes_on_the_results": {"notes": ["Part of Y 4d lies far down, among the s bands, which pull its lower mark down to −7.1 eV, and can pull its centre too, which comes out at −2.12 eV, so neither is given as a value.", "Within 1.5 eV of the Fermi level the density of states, per eV and atom and averaged over about 0.1 eV, is highest (0.99) at −0.40 eV. It stays above half of that from −0.72 to −0.03 eV. Within 1.5 eV of the Fermi level it is lowest (0.027) at the lower end of that range."]}, "run_times": {"this_property": ["Our DFT code, r²SCAN single point with density of states (24 atoms, 7×7×7 k-mesh, 13×13×13 k-mesh for the density of states): 6.3 min on 16 vCPUs (Intel Xeon)."]}}